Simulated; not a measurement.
{"formula": "SrCO3", "space_group": "P2_1/m", "property": "band gap", "method": {"name": "HSE06, without phonons or spin–orbit coupling, but for the values that name the coupling", "program": "dft"}, "notes": ["HSE06's band edges were sought on its k-mesh, at points where the ground state's bands lie at or near their edges, and where its own levels pointed to a narrower gap. So a place that symmetry doesn't fix is usually taken from those bands, and is only rough.", "Coordinates of k are in the reciprocal axes of the conventional cell."], "values": {"band_gap_eV": 6.52, "gap_type": "indirect", "valence_top_at": "zone-boundary point k = (0.5, 0, 0)", "conduction_bottom_at": "near k = (0.33, 0, −0.38)", "least_direct_gap_eV": 6.67, "least_direct_gap_at": "near k = (0.32, 0, −0.45)", "band_gap_with_spin_orbit_eV": 6.52}, "structure": {"cell": {"a": 4.298, "b": 5.081, "c": 6.419, "beta": 108.22}, "sites": [["Sr", "2e", 0.1082, 0.25, 0.2723], ["C", "2e", 0.5013, 0.25, 0.746], ["O", "2e", 0.8029, 0.25, 0.8683], ["O", "4f", 0.3554, 0.0307, 0.6785]], "relaxed_in": "r²SCAN", "starting_structure": "a guess, made by putting other elements into another crystal's structure, and relaxing or resizing it with learned potentials"}, "ground_state": {"method": "r²SCAN", "program": "dft", "energy_above_hull_meV_per_atom": 18, "band_gap_eV": 5.24, "magnetic_order": "none"}, "notes_on_the_results": {"notes": ["Spin–orbit coupling doesn't change the gap in r²SCAN on this structure, and so is taken not to change HSE06's.", "The remaining notes are on the crystal's structure and ground state.", "The crystal's relaxation began in space group P-1 with 10 atoms in the primitive cell, and ended within 0.03 Å of the higher symmetry of space group P2_1/m.", "The crystal lies 18 meV per atom above another structure of this formula, a measured one (COD 9008198) in space group Pnma."], "on_the_method": {"known_error": "In our tests on 19 crystals other than halides to which it gave over 6 eV, HSE06 missed the measured gap, mostly an edge of absorption, by 0.65 eV on average, and was usually too narrow."}}, "run_times": {"this_property": ["HSE06 single point with band energies (10 atoms, 40 k-points, bands at 4 k-points): 5 s on 16 vCPUs (AMD EPYC).", "r²SCAN+SOC single point with band energies (10 atoms, 72 k-points, with a search for the band edges over many further k-points): 8 s on 16 vCPUs (AMD EPYC).", "Together these used 3.5 vCPU-minutes.", "Of these, the runs added for a study of the band edges with spin–orbit coupling (methods run: r²SCAN+SOC) used 2.1 vCPU-minutes.", "A calculation may also rest on runs that weren't added for it."]}}